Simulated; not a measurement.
{"formula": "Mn4CrS8", "space_group": "R-3m", "property": "orbital make-up of the electronic states", "method": {"name": "r²SCAN, with Löwdin's projections of the states", "program": "our DFT code", "known_error": "In our tests on 61 crystals, our DFT code and VASP agreed within 0.05 eV on a centre and 1 point on a share nine times in ten, but another choice of orbitals often changes a share by 10 to 60% of itself, and typically moves a centre by 0.1 eV, or by 0.3 for an early metal's d and 0.7 for a metal's p."}, "notes": ["Our DFT code projects the states on free atoms' orbitals, made orthogonal by Löwdin's method, and our own script averages over energy, so counts and shares are approximate.", "A shell's centre is the mean energy of the middle 80% of its filled states, over all its element's atoms, and its marks are the means around their 10% and 90% points. Its count includes its share of the bonds, so a formally empty shell has one too.", "Energies are from the Fermi level, and states are counted down to −12 eV, or −17 for Cr 3d and S 3p. A shell may have gaps between its marks, so its centre is a mean and needn't be a level. Weight in a distant band can pull a mark far out, and the centre too.", "Densities of states are of both spins, and are converged to about 5%, except beside narrow peaks and in dips. Those at the Fermi level are averaged over about 0.1 eV, so beside a steep edge they take in its tail.", "The rest of the states lies in shells that aren't named, such as most elements' outer s, or in no orbital, as between the atoms. Most metals' empty p shells aren't projected on, so their neighbours' counts and shares take in part of that weight.", "The remaining notes are on the crystal's structure and ground state.", "Without a U, r²SCAN can turn an insulating sulfide or selenide with moments into a metal, as r²SCAN did GaV₄S₈ in our tests, though most such metals had no gap in HSE06 either.", "r²SCAN can give a metal moments that are too large, or that the real one lacks, and can choose the wrong order."], "caution": "The crystal's structure or ground state is in some doubt; see the notes after the results.", "values": {"filled_shells": {"Mn 3d": {"electrons_per_atom": 5.2, "centre_eV": -3.98, "lower_mark_eV": -5.5, "upper_mark_eV": -2.2}, "Cr 3d": {"electrons_per_atom": 4.7, "centre_eV": -3.07, "lower_mark_eV": -6.3, "upper_mark_eV": -1.5}, "S 3p": {"electrons_per_atom": 4.7, "centre_eV": -3.81, "lower_mark_eV": -5.9, "upper_mark_eV": -1.6}}, "states_at_the_fermi_level_per_eV_per_atom": 0.31, "mean_states_per_eV_per_atom_in_ranges_from_the_fermi_level": {"−1.5 to 0 eV": 0.24, "−0.3 to 0 eV": 0.22, "0 to 0.3 eV": 0.41, "0 to 1.5 eV": 0.74}, "shares_at_the_fermi_level_percent": {"S 3p": 55, "Mn 3d": 34, "Cr 3d": 5, "the rest": 6}, "states_at_the_fermi_level_per_eV_per_atom_of_its_element": {"Mn 3d": 0.34, "Cr 3d": 0.21, "S 3p": 0.27}}, "structure": {"cell": {"a": 6.934, "c": 17.213}, "sites": [["Mn", "3a", 0, 0, 0], ["Mn", "9e", 0.5, 0, 0], ["Cr", "3b", 0, 0, 0.5], ["S", "6c", 0, 0, 0.2587], ["S", "18h", 0.1595, 0.8405, 0.5865]], "relaxed_in": "r²SCAN", "starting_structure": "a calculated one from the Alexandria database"}, "ground_state": {"method": "r²SCAN", "program": "our DFT code", "energy_above_hull_meV_per_atom": 48, "magnetic_order": "ferromagnetic"}, "notes_on_the_results": {"notes": ["Within 1.5 eV of the Fermi level the density of states, per eV and atom and averaged over about 0.1 eV, is highest (1.24) at +1.45 eV. Within 1.5 eV of the Fermi level it is lowest (0.016) at −0.55 eV.", "The remaining notes are on the crystal's structure and ground state.", "The Mn ions lie on a symmetry axis and, by a rough count from the net moment, may have their d level partly filled, and no run started from a Jahn–Teller distortion that alternates from ion to ion. So r²SCAN could have missed a gap that needs such a distortion, or an order of the orbitals or charges."]}, "run_times": {"this_property": ["Our DFT code, r²SCAN single point with density of states (13 atoms, 6×6×6 k-mesh, 12×12×12 k-mesh for the density of states, spin-polarised): 48 s on 16 vCPUs (AMD EPYC)."]}}